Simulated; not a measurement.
{"material": "amorphous SiO₂/largely crystalline HfO₂ with an oxide layer of 75% Mg and 25% Ge", "family": "dipole layers between amorphous silica and largely crystalline hafnia", "design": {"dopant": "Ge", "codopant": "Mg", "share": 75}, "added_cations_1e14_per_cm2": {"Ge": 1.81, "Mg": 5.44}, "method": "Learned potentials made this structure. NEP89 quenched the two films, and PET-MAD relaxed them, and then, with every mass set to 25 u, melted the middle of the stack at 5000 K, held it at 3200 K for 4.5 ps, cooled it to 1400 K in 9 ps and then to 100 K, and relaxed it. r²SCAN at 500 eV (PAW, Γ point, dipole correction) then relaxed it for up to 12 steps, towards 0.12 eV/Å. Atoms tagged 0 stayed where the potentials put them, and those tagged 2 moved as one body. The undoped stacks' and crystalline oxides' values were calculated beforehand in the DFT code, with the same PAW files. A threshold shift is the vacuum step of a blank, which is the same stack with a layer of HfO₂, less this stack's.", "check_against_measurements": "This method missed its check: for six elements, differences between mean shifts were 0.32 V off, where 0.25 was allowed and predicting no change gives 0.44. That supports a large change's direction, and not its size. The other quantities are unchecked. No measured shift was compared for Ge.", "limits": "There is no silicon channel, gate metal or fixed charge, and the layer was put at the interface by hand. The potentials have no explicit long-range electrostatics. PET-MAD's energies favour large dipoles more than r²SCAN's do, so it probably exaggerates differences between layers. The slab's free faces can set its gap. The melt's height is fixed by an assumed volume for each oxide, which the added thickness mostly repeats.", "note": "This is one small glass. Its step scatters from glass to glass by 0.6 to 1.2 V, depending on the layer, so only the mean of many is a prediction. A state's shares are as the DFT code divides it among the atoms, and another division would give other shares.", "zero_of_the_shifts": "The blank only adds HfO₂ to HfO₂, which should shift nothing, yet its vacuum step lies 0.26 ± 0.05 V from that of the stack with no layer, for an unknown cause. So the zero of these shifts is unsure by about that much, and those from the blank were mostly more negative than the measured ones.", "threshold_shift_of_all_cells_V": {"mean": -0.305, "standard_error": 0.086, "cells": 127, "mean_from_the_stack_with_no_layer": -0.042}, "r2SCAN": {"vacuum_step_hafnia_less_silica_eV": -1.605, "slab_gap_eV": 4.414, "highest_filled_state_shares": {"O": 0.95, "Si": 0.0, "Hf": 0.03, "Mg": 0.0, "Ge": 0.01}, "lowest_empty_state_shares": {"O": 0.44, "Si": 0.0, "Hf": 0.55, "Mg": 0.01, "Ge": 0.0}, "threshold_shift_V": -0.172, "largest_force_left_eV_per_angstrom": 0.083, "dopants": {"Ge": {"effective_coordination_number": 4.34, "oxygen_bond_angstrom": 1.788, "share_of_its_oxygens_on_Si": 0.44, "share_of_its_oxygens_on_Hf": 0.78}, "Mg": {"effective_coordination_number": 4.05, "oxygen_bond_angstrom": 2.008, "share_of_its_oxygens_on_Si": 0.63, "share_of_its_oxygens_on_Hf": 0.63}}, "Si_O_Si_bridges": 38, "oxygens_on_one_Si": 20, "O_O_bonds": 0}, "structure_from_the_learned_potentials": {"cell_angstrom": [10.5, 10.5, 29.0], "elements": "O O Si O Si Si Si O O O O Si O O O O O O O Si O Si O Si O Si Si O O Si O Si O O O O O Si O O Si O Si Si O O Si O O O O Si Si O O O Si O Si O O O O O O O O Si O Si Si O O O O O Hf O O Hf Hf Hf O O Hf O O O O O Hf O O Hf Hf Hf Hf O O O O O Hf O Hf O O O Hf O O O O O O O Hf Hf Hf Hf Hf O Hf Hf O O O O O O Hf O O Hf O O O Hf O O Hf O O O Mg Mg Mg Mg O O O Ge O O Mg Ge O O O O Mg O", "tags": "101011100100100101101010100100100100001110111010000001001110011101100010112121111111211222211212121111211221211222221111112121111111211112211111111111111111111111", "positions_angstrom": [[3.794, 1.357, 10.157], [4.858, 1.587, 7.808], [5.057, 6.941, 9.666], [4.294, 5.002, 6.886], [0.592, 2.989, 11.738], [3.563, 2.159, 11.572], [0.996, 5.812, 13.113], [9.667, 4.363, 6.29], [8.791, 8.791, 8.434], [2.116, 2.876, 11.262], [9.619, 6.216, 7.954], [8.195, 3.984, 6.911], [4.639, 6.174, 11.01], [8.882, 0.385, 5.339], [7.023, 5.058, 6.555], [7.837, 4.68, 11.102], [2.601, 3.229, 6.074], [10.381, 9.33, 12.197], [9.953, 3.044, 10.557], [2.325, 1.642, 6.175], [6.508, 5.877, 16.244], [7.65, 1.052, 6.185], [10.032, 6.687, 12.822], [9.894, 7.629, 8.69], [6.393, 9.187, 15.5], [5.708, 5.776, 7.143], [1.197, 8.036, 6.414], [6.484, 5.523, 13.482], [0.794, 8.129, 8.012], [0.125, 5.529, 6.86], [5.983, 8.199, 10.115], [8.999, 10.402, 8.44], [2.305, 1.253, 7.778], [0.429, 4.438, 12.439], [0.942, 1.291, 5.433], [7.701, 0.554, 7.737], [5.988, 5.991, 8.73], [3.509, 1.893, 8.685], [6.745, 10.271, 11.342], [8.076, 7.997, 11.838], [8.786, 3.314, 15.415], [0.524, 9.231, 5.562], [6.622, 8.673, 11.504], [3.911, 0.414, 14.06], [4.672, 3.199, 12.02], [8.339, 3.732, 8.508], [9.069, 8.549, 15.449], [3.242, 3.494, 8.695], [4.696, 9.592, 7.251], [5.389, 7.23, 6.481], [7.774, 2.646, 6.132], [4.857, 0.524, 6.55], [4.173, 8.086, 7.159], [7.456, 2.229, 10.55], [3.883, 7.493, 8.653], [3.593, 0.827, 5.566], [8.42, 3.506, 10.141], [2.099, 6.973, 16.716], [9.716, 7.928, 11.775], [1.544, 5.079, 7.52], [6.196, 0.616, 5.652], [8.518, 0.934, 12.7], [3.384, 0.918, 12.627], [10.114, 7.459, 10.284], [0.556, 6.672, 5.794], [9.05, 0.286, 10.031], [0.442, 1.755, 12.796], [10.387, 0.167, 5.919], [2.803, 8.039, 6.298], [2.924, 4.26, 7.29], [7.957, 0.819, 11.137], [10.269, 0.291, 7.53], [2.802, 1.238, 18.991], [4.977, 0.565, 17.422], [6.043, 4.572, 21.837], [7.564, 2.799, 19.269], [1.768, 6.319, 22.814], [4.955, 6.349, 20.451], [5.671, 8.215, 12.758], [2.202, 6.421, 18.774], [3.147, 5.494, 15.789], [6.171, 7.329, 14.562], [2.034, 9.944, 17.009], [8.457, 7.939, 20.73], [9.453, 1.07, 22.592], [5.486, 0.787, 14.232], [4.339, 3.748, 16.01], [6.041, 1.072, 21.844], [8.239, 2.82, 22.938], [3.098, 8.07, 22.775], [6.931, 6.325, 21.219], [4.231, 6.579, 14.581], [2.454, 2.822, 20.955], [1.768, 9.816, 22.817], [4.054, 8.104, 20.958], [6.931, 2.821, 21.219], [1.547, 3.103, 19.049], [8.237, 6.314, 22.934], [7.668, 0.804, 16.895], [1.56, 5.323, 14.575], [10.248, 10.253, 18.837], [10.105, 2.592, 18.912], [9.455, 4.57, 22.579], [8.7, 3.951, 16.916], [7.337, 0.754, 14.869], [3.094, 1.068, 22.765], [0.016, 2.812, 21.876], [3.061, 4.487, 19.115], [6.931, 9.822, 21.222], [8.517, 4.683, 20.837], [2.521, 6.354, 20.916], [8.236, 9.816, 22.945], [0.016, 6.318, 21.878], [0.015, 9.816, 21.887], [6.04, 8.072, 21.846], [0.728, 4.565, 23.652], [4.041, 4.57, 20.958], [3.993, 1.095, 20.911], [6.385, 9.697, 17.459], [8.999, 4.502, 18.844], [3.735, 2.01, 16.943], [4.168, 6.029, 17.593], [9.453, 8.07, 22.588], [9.263, 8.27, 18.82], [3.096, 4.572, 22.764], [0.698, 7.9, 19.092], [1.835, 2.767, 17.049], [2.491, 9.897, 20.937], [8.589, 8.841, 16.97], [9.071, 6.43, 18.015], [1.876, 8.801, 15.487], [4.997, 9.868, 20.382], [0.728, 1.07, 23.661], [8.675, 1.174, 18.753], [3.18, 8.214, 19.097], [2.052, 6.803, 12.495], [9.061, 4.655, 14.582], [1.767, 2.817, 22.812], [0.727, 8.065, 23.659], [7.562, 9.891, 19.2], [1.758, 9.751, 18.959], [0.575, 4.957, 18.95], [8.457, 1.022, 20.856], [4.961, 2.812, 20.393], [5.979, 4.268, 14.991], [8.631, 5.87, 16.15], [1.096, 1.667, 15.44], [3.881, 7.16, 12.572], [6.918, 5.467, 19.12], [9.666, 1.99, 15.278], [3.112, 1.332, 15.196], [10.163, 0.209, 13.288], [6.072, 7.907, 18.224], [0.883, 10.4, 14.547], [8.442, 5.396, 12.893], [5.874, 6.214, 17.914], [3.494, 9.357, 14.341], [0.055, 7.995, 15.419], [8.197, 7.317, 14.833], [8.847, 9.864, 14.498], [5.821, 4.68, 11.677], [7.262, 2.801, 14.971]]}, "structure_after_r2SCAN": {"cell_angstrom": [10.5, 10.5, 29.0], "elements": "O O Si O Si Si Si O O O O Si O O O O O O O Si O Si O Si O Si Si O O Si O Si O O O O O Si O O Si O Si Si O O Si O O O O Si Si O O O Si O Si O O O O O O O O Si O Si Si O O O O O Hf O O Hf Hf Hf O O Hf O O O O O Hf O O Hf Hf Hf Hf O O O O O Hf O Hf O O O Hf O O O O O O O Hf Hf Hf Hf Hf O Hf Hf O O O O O O Hf O O Hf O O O Hf O O Hf O O O Mg Mg Mg Mg O O O Ge O O Mg Ge O O O O Mg O", "tags": "101011100100100101101010100100100100001110111010000001001110011101100010112121111111211222211212121111211221211222221111112121111111211112211111111111111111111111", "positions_angstrom": [[3.741, 1.377, 10.166], [4.858, 1.587, 7.808], [5.054, 6.951, 9.641], [4.294, 5.002, 6.886], [0.496, 3.089, 11.677], [3.44, 2.23, 11.537], [0.856, 5.929, 13.002], [9.667, 4.363, 6.29], [8.791, 8.791, 8.434], [2.01, 2.952, 11.182], [9.619, 6.216, 7.954], [8.195, 3.984, 6.911], [4.576, 6.209, 10.97], [8.882, 0.385, 5.339], [7.023, 5.058, 6.555], [7.74, 4.73, 11.063], [2.601, 3.229, 6.074], [10.282, 9.454, 12.1], [9.838, 3.054, 10.531], [2.325, 1.642, 6.175], [6.307, 6.006, 16.101], [7.65, 1.052, 6.185], [9.904, 6.809, 12.792], [9.894, 7.629, 8.69], [6.176, 9.305, 15.332], [5.708, 5.776, 7.143], [1.197, 8.036, 6.414], [6.349, 5.637, 13.374], [0.794, 8.129, 8.012], [0.125, 5.529, 6.86], [5.977, 8.218, 10.03], [8.999, 10.402, 8.44], [2.305, 1.253, 7.778], [0.323, 4.583, 12.265], [0.942, 1.291, 5.433], [7.701, 0.554, 7.737], [5.988, 5.991, 8.73], [3.509, 1.893, 8.685], [6.626, 10.354, 11.242], [7.99, 8.111, 11.778], [8.603, 3.44, 15.269], [0.524, 9.231, 5.562], [6.531, 8.758, 11.425], [3.726, 0.516, 13.998], [4.552, 3.259, 12.009], [8.339, 3.732, 8.508], [8.855, 8.683, 15.304], [3.242, 3.494, 8.695], [4.696, 9.592, 7.251], [5.389, 7.23, 6.481], [7.774, 2.646, 6.132], [4.857, 0.524, 6.55], [4.173, 8.086, 7.159], [7.313, 2.297, 10.457], [3.883, 7.493, 8.653], [3.593, 0.827, 5.566], [8.331, 3.551, 10.123], [1.878, 7.092, 16.543], [9.629, 8.036, 11.726], [1.544, 5.079, 7.52], [6.196, 0.616, 5.652], [8.389, 1.077, 12.588], [3.164, 1.01, 12.581], [10.078, 7.483, 10.283], [0.556, 6.672, 5.794], [8.984, 0.34, 10.01], [0.313, 1.905, 12.787], [10.387, 0.167, 5.919], [2.803, 8.039, 6.298], [2.924, 4.26, 7.29], [7.838, 0.899, 11.038], [10.269, 0.291, 7.53], [2.531, 1.419, 18.816], [4.729, 0.708, 17.285], [5.72, 4.759, 21.648], [7.239, 2.962, 19.086], [1.445, 6.506, 22.625], [4.637, 6.534, 20.258], [5.526, 8.32, 12.634], [1.9, 6.598, 18.587], [2.967, 5.58, 15.667], [5.971, 7.446, 14.447], [1.778, 10.08, 16.875], [8.136, 8.119, 20.546], [9.13, 1.257, 22.403], [5.298, 0.911, 14.099], [4.17, 3.869, 15.897], [5.718, 1.259, 21.656], [7.916, 3.007, 22.75], [2.774, 8.257, 22.587], [6.608, 6.512, 21.03], [4.055, 6.635, 14.44], [2.137, 3.007, 20.768], [1.445, 10.003, 22.629], [3.737, 8.29, 20.778], [6.608, 3.008, 21.031], [1.252, 3.285, 18.854], [7.914, 6.501, 22.746], [7.407, 0.969, 16.712], [1.4, 5.397, 14.444], [9.945, 10.426, 18.676], [9.811, 2.77, 18.736], [9.132, 4.757, 22.39], [8.41, 4.088, 16.758], [7.156, 0.899, 14.688], [2.77, 1.255, 22.576], [-0.307, 2.999, 21.687], [2.761, 4.666, 18.918], [6.608, 10.009, 21.034], [8.201, 4.84, 20.659], [2.207, 6.532, 20.737], [7.914, 10.003, 22.756], [-0.308, 6.505, 21.69], [-0.308, 10.003, 21.698], [5.718, 8.259, 21.657], [0.405, 4.752, 23.463], [3.723, 4.759, 20.774], [3.68, 1.282, 20.732], [6.135, 9.852, 17.265], [8.708, 4.673, 18.674], [3.512, 2.173, 16.861], [3.943, 6.188, 17.432], [9.13, 8.257, 22.399], [8.964, 8.44, 18.648], [2.772, 4.759, 22.575], [0.394, 8.071, 18.898], [1.601, 2.948, 16.87], [2.18, 10.084, 20.761], [8.339, 9.014, 16.804], [8.777, 6.594, 17.856], [1.667, 8.916, 15.374], [4.68, 10.053, 20.203], [0.405, 1.257, 23.472], [8.387, 1.356, 18.571], [2.866, 8.388, 18.925], [1.896, 6.951, 12.396], [8.95, 4.771, 14.45], [1.444, 3.004, 22.623], [0.404, 8.252, 23.47], [7.264, 10.076, 19.021], [1.442, 9.927, 18.8], [0.277, 5.129, 18.771], [8.137, 1.208, 20.673], [4.646, 3.001, 20.196], [5.784, 4.374, 14.845], [8.441, 6.0, 15.983], [0.922, 1.821, 15.27], [3.737, 7.225, 12.448], [6.641, 5.64, 18.978], [9.485, 2.113, 15.207], [2.94, 1.451, 15.123], [10.012, 0.332, 13.184], [5.836, 8.068, 18.046], [0.706, 10.517, 14.451], [8.295, 5.55, 12.801], [5.639, 6.378, 17.739], [3.325, 9.459, 14.283], [-0.163, 8.127, 15.314], [7.998, 7.443, 14.687], [8.662, 9.99, 14.346], [5.728, 4.713, 11.634], [7.106, 2.942, 14.744]]}, "run_times": ["melt and quench of 2 cells with the learned potential PET-MAD, 64 runs (162 atoms): 1,965 to 5,062 s each on 4 vCPUs (AMD EPYC, Intel Xeon).", "r²SCAN relaxation, 128 runs (162 atoms): 95 to 1,274 s each on 16 vCPUs (AMD EPYC, Intel Xeon).", "HSE06 single point, 3 runs (162 atoms): 422 to 584 s each on 16 vCPUs (AMD EPYC)."]}